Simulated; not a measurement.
{"formula": "ScMgZn", "space_group": "P-62m", "property": "optical response and colour of a metal", "method": {"name": "r²SCAN", "program": "dft", "known_error": "In our tests on 21 metals, its reflectance near 633 nm missed the measured one by 4 percentage points in the median, but by 19 to 28 in copper, TiN and AuAl₂, and in an earlier test by 38 in VN."}, "notes": ["The spectrum is that of independent particles, without local fields or spin–orbit coupling. The free electrons' damping isn't calculated, but taken as 0.1 eV. The transitions between bands are smeared by 0.1 eV, and their lifetimes, which would smooth peaks and dips, are left out.", "A reflectance is a flat surface's at normal incidence, and the colour is that of its mirror reflection in daylight. They and ε are means over polarisations. The film is free-standing and has that mean ε, and the sunlight is AM1.5G. The sphere is far smaller than the wavelength, and a value for a range is a mean over photon energy.", "The lowest plasmon is taken as the first energy at which ε₁ rises through zero with an ε₂ under 2, or under 5 if that zero is sharp. The strongest peak of energy loss can lie far higher."], "values": {"unscreened_plasma_energy_of_free_electrons_eV": 3.33, "least_unscreened_plasma_energy_over_polarisations_eV": 2.44, "polarisation_of_plasmon_and_onset": "along c", "lowest_plasmon_eV": 4.21, "interband_onset_eV": null, "width_of_clear_window_above_plasmon_eV": 0.0, "reflectance_percent": {"450 nm": 53, "550 nm": 62, "633 nm": 66, "650 nm": 66}, "permittivity_at_633_nm": {"ε1": -11, "ε2": 15}, "interband_ε2": {"0.5 eV": 81, "0.75 eV": 47, "1 eV": 43, "1.25 eV": 37, "1.5 eV": 28, "2 eV": 14, "3 eV": 7.2, "5 eV": 10}, "plasmonic_quality_−ε1/ε2_at_633_nm": 0.68, "colour_CIELAB": {"L*": 83, "a*": -1, "b*": 9, "C*": 9}, "sunlight_absorbed_by_an_opaque_piece_percent": 36, "daylight_through_a_10_nm_film_percent": 32, "width_of_hyperbolic_range_eV": 0.0, "absorption_of_a_small_sphere_in_water_um2_per_um3": {"400 to 700 nm": 26, "700 to 1350 nm": 4.4}, "mean_interband_ε2_from_800_to_2500_nm": 43}, "structure": {"cell": {"a": 7.521, "c": 3.625}, "sites": [["Sc", "3f", 0.4048, 0, 0], ["Mg", "3g", 0.7401, 0, 0.5], ["Zn", "1a", 0, 0, 0], ["Zn", "2d", "1/3", "2/3", 0.5]], "relaxed_in": "r²SCAN", "starting_structure": "a calculated one from the Alexandria database"}, "ground_state": {"method": "r²SCAN", "program": "dft", "energy_above_hull_meV_per_atom": 26, "magnetic_order": "none"}, "notes_on_the_results": {"notes": ["The free electrons' plasma energy is 3.33 eV (2.4 across c and 4.6 along c). The plasmon is given for light polarised along c, where the crystal conducts best. That polarisation's ε₁ first rises through zero at 3.47 eV, but with an ε₂ of 5.8 that is too damped to count as a plasmon. The lowest zero that is sharp, or has little loss, is the plasmon at 4.21 eV. By axis, the lowest plasmons are: none under 8 eV (a zero at 0.20 eV is too damped) across c and 4.21 eV (a zero at 3.47 eV is too damped) along c.", "Up to 8 eV, the mean ε₂ of the transitions between bands has local peaks of 8.8 at 3.8 eV and 10 at 5.0 eV. For light polarised along c, the ε₂ of the transitions between bands is already over 1 at 0.3 eV, the lowest energy that is looked at, so no onset is given. It is over 1 at the plasmon, so no clear window, in which it would stay under 1, opens there.", "At 633 nm, depending on the polarisation, it reflects 67% across c and 64% along c, a contrast of 3 points.", "Between 0.5 and 5 eV, a small sphere of it in water absorbs with its most prominent peak at 4.07 eV, where its cross-section for each volume is 59 μm² per μm³ and ε is −2.2 + 5.6i for the polarisation that absorbs most. The sphere's plasmon needs ε₁ near −3.5 and a small ε₂.", "From 3.34 eV to 3.47 eV, ε₁ is negative for one polarisation and positive for another, and that is the widest of several such stretches. But to count as hyperbolic it has to be larger in size than ε₂ in both, and no such range is 0.05 eV wide. Within that stretch it comes nearest at 3.43 eV, where ε is 0.68 + 6.9i across c and −0.72 + 5.6i along c.", "The remaining notes are on the crystal's structure and ground state.", "Another structure of this formula, one from Alexandria in space group P6_3/mmc, lies 20 meV per atom below the crystal."]}, "run_times": {"this_property": ["r²SCAN single point with independent-particle optics (9 atoms, 432 k-points, 118 bands, k·p interpolation between the k-points): 2.7 min on 4 vCPUs (Intel Xeon)."]}}